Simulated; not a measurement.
{"formula": "LiTlPdF6", "space_group": "P4_2nm", "property": "altermagnetism and spin splitting", "method": {"name": "r²SCAN", "program": "dft", "known_error": "Its classing of a given order agreed with a second analysis for all 137 antiferromagnets in our tests, so it is as sure as the calculated order and structure."}, "notes": ["These values belong to the calculated collinear order, which may well not be the real one, and another order would have others.", "In the calculated order, spins are opposed in half of the Pd–Pd pairs at 4.92 Å and in half at 6.07 Å. The real crystal's pattern can be another.", "The values leave out spin–orbit coupling.", "The remaining notes are on the crystal's structure and ground state.", "r²SCAN can choose the wrong magnetic order, or give one to a crystal that really has none."], "caution": "The crystal's structure or ground state is in some doubt; see the notes after the results.", "values": {"is_altermagnet": false, "largest_spin_moment_within_a_sphere_μB": 1.42, "best_other_order_less_best_altermagnet_meV_per_magnetic_atom": -6.2}, "structure": {"cell": {"a": 4.923, "c": 9.941}, "sites": [["Li", "2a", 0, 0, 0], ["Tl", "2a", 0, 0, 0.3331], ["Pd", "2a", 0, 0, 0.6668], ["F", "4c", 0.1884, 0.1884, 0.8412], ["F", "4c", 0.1905, 0.1905, 0.1595], ["F", "4c", 0.2037, 0.2037, 0.5002]], "relaxed_in": "r²SCAN", "starting_structure": "a calculated one from the Alexandria database"}, "ground_state": {"method": "r²SCAN", "program": "dft", "energy_above_hull_meV_per_atom": 35, "magnetic_order": "antiferromagnetic"}, "notes_on_the_results": {"notes": ["It isn't an altermagnet, since a translation takes one spin's atoms to the other's, which makes the two spins' bands the same at every k-point. Of the orders that were searched, the best altermagnet lies 6.2 meV per Pd higher. That compares the best order of each sort on the structure and k-points of the search's rougher runs, and so leaves out what each gains by relaxing.", "The remaining notes are on the crystal's structure and ground state.", "Without a U, the gap in r²SCAN of a compound with moments on an open d shell can be several times too narrow."]}}